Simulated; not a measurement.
{"material": "I4/mcm Pt₃Ge(112) on P6₃/mmc MnAs(10-10)", "family": "joints between two conductors", "design": {"substrate": "MnAs", "film": "Pt3Ge", "fit": 1}, "method": "One abrupt interface between two stoichiometric slabs in vacuum, at 0 K, with the film strained to the substrate. Indices are on the axes of each space group's standard setting. Each crystal was relaxed beforehand in r²SCAN+rVV10 in VASP. The learned potential PET-MAD ranked its faces and endings, and with D3 chose the arrangement, and but for magnetic metals and some other magnets set the film's thinning and inner displacements and each slab's far face, which DFT holds as they are. r²SCAN+rVV10 in our DFT code (PAW, 480 eV, dipole correction) relaxed up to 6 Å on each side of the interface, and the same atoms of each slab alone, for up to three pairs of endings. The values are those of the pair with the highest work of separation less the cost of its two cuts, which is the potential's less what the bare slabs gain in DFT.", "check_against_measurements": {"summary": "The works were compared with published values for 30 pairs. The 6 pairs of solid elements, whose values rest on estimated surface energies, were 0.27 J/m² off (root mean square), but the 24 of a metal on a carbide, nitride or boride, mostly measured as liquid drops and then raised by 28% (the median by which the solid metals' calculated surface energies exceed their liquids' measured surface tensions), were 1.3 J/m² too high on average, and their differences hardly beat predicting none (1.15 against 1.26 J/m²). The work functions of 41 faces, nearly all of elements, were 0.31 eV off, and 0.11 eV too low on average. Works between other compounds, and the distance, are unchecked. About a fifth of the library was added after this comparison: most of its magnets, ordered alloys and semimetals, every crystal of over 24 atoms, and those with Pr, Nd or a noble gas.", "properties": {"work of separation": {"bar": "missed, with an error in a change of 1.18 J/m², against a bar of 0.45 and 1.44 for predicting no change", "least_change_taken_as_resolved": "1.45 J/m²"}, "contact potential": {"bar": "missed, with an error in a change of 0.41 eV, against a bar of 0.30 and 0.82 for predicting no change", "least_change_taken_as_resolved": "0.45 eV"}}}, "warnings": ["r²SCAN often makes a magnetic metal's moments too large, as it may MnAs's.", "Nothing tests how far the two crystals would react in time, or whether this interface could be grown. Other faces, endings or oxygen contents can give very different values."], "caution": "Some of these results are doubtful; see the notes after them.", "substrate": {"formula": "MnAs", "space_group": "P6_3/mmc", "lattice_lengths_A": [3.736, 3.736, 5.686], "face": "(10-10)", "cells_in_the_ending": 1, "outer_planes_before_relaxing": "As, Mn₂ at 1.1 Å, As at 2.2 Å", "on_the_relaxed_bare_face": "each element's outermost atom lies at a depth of 0.0 Å for As and 1.1 Å for Mn", "bare_work_function_eV": 4.89}, "film": {"formula": "Pt3Ge", "space_group": "I4/mcm", "lattice_lengths_A": [5.519, 5.519, 7.98], "face": "(112)", "cells_in_the_ending": 1, "outer_planes_before_relaxing": "Ge, Pt at 0.3 Å, Pt₄ at 1.4 Å, Pt at 2.5 Å (the cut goes through a plane of Ge₂, and leaves it partly filled, with Ge)", "on_the_relaxed_bare_face": "each element's outermost atom lies at a depth of 0.0 Å for Ge and 0.6 Å for Pt", "note": "The lattice lengths are the unstrained crystal's, and the bare levels the strained film's.", "bare_work_function_eV": 5.15}, "fit": "1 cell of Pt₃Ge(112) on 2 of MnAs(10-10), with [11-1] along [0001], in 42.5 Å² and 72 atoms; the film is strained by +1.9% and −4.3% in the plane and +2.4% along its normal", "values": {"work_of_separation_J_per_m2": 2.42, "shortest_distance_across_A": 2.4, "contact_potential_eV": 0.26}, "standard_errors": {}, "definitions": {"work_of_separation_J_per_m2": "The energy to part the interface into two relaxed slabs, with the film still strained.", "shortest_distance_across_A": "The shortest distance between an atom of the substrate and one of the film.", "contact_potential_eV": "The film's work function less the substrate's, on the bare faces that join."}, "search": ["the learned potential PET-MAD, with D3's dispersion, relaxed 30 placings of 3 pairs of endings, and has a work of separation of 3.24 J/m² for this one", "MnAs ends, before relaxing and in one cell of its face, in As, Mn₂ at 1.1 Å, As at 2.2 Å", "Pt₃Ge ends, before relaxing and in one cell of its face, in Ge, Pt at 0.3 Å, Pt₄ at 1.4 Å, Pt at 2.5 Å (the cut goes through a plane of Ge₂, and leaves it partly filled, with Ge)", "the potential has no spin, and was given V in place of Mn", "in the search, magnetic MnAs kept its bulk's structure throughout"], "other_endings": ["in the same DFT with Pt₃Ge ending in Pt₂, Pt at 1.1 Å, Ge₂ at 1.4 Å, Pt at 1.7 Å (the cut goes through a plane of Pt₄, and leaves it partly filled, with Pt₂), which ranks 0.38 J/m² behind: contact potential +0.34 eV and work of separation 2.09 J/m², with a bare work function of 5.23 eV for Pt₃Ge and Pt–As nearest across (its joined cell's furthest atom, of Pt, moved 1.32 Å; less sure, for a rearranged joined cell and the start of a reaction or of mixing)", "in the same DFT with Pt₃Ge ending in Ge₂, Pt at 0.3 Å, Pt₄ at 1.4 Å, Pt at 2.5 Å, which ranks 0.64 J/m² behind: contact potential +0.00 eV and work of separation 1.92 J/m², with a bare work function of 4.89 eV for Pt₃Ge and Pt–As nearest across (its joined cell's furthest atom, of Ge, moved 0.60 Å)"], "bonding": "shortest distance across 2.40 Å (Pt–As, the film's atom first); contacts within 1.17 times their covalent radii and 0.7 Å of both atoms' shortest: Pt–As 11.8 per nm² at 2.40–2.63 Å, Pt–Mn 11.8 per nm² at 2.57–3.13 Å, Ge–Mn 4.7 per nm² at 2.63–2.73 Å", "magnetism": ["bulk MnAs is ferromagnetic, with 3.8 µB on Mn and 3.6 µB for each formula unit, which came lowest from 6 collinear starts in VASP's r²SCAN before it was relaxed, by 61 meV for each magnetic atom; longer and non-collinear orders weren't tried, and the real crystal's may differ", "in our DFT code's spheres, which differ from VASP's, its magnetic atoms nearest the interface have 3.5 to 3.8 µB on Mn, against 3.8 µB on Mn at the bare face; inside the slab they have 3.7 µB on Mn", "with spins started as in the bulk, the joined cell has 58.7 µB, and its parts 59.0"], "moments_of_the_structures_atoms_bohr_magnetons": [-0.25, 3.86, 3.86, -0.17, -0.19, 3.66, 3.66, -0.18, -0.16, 3.67, 3.66, -0.17, -0.14, 3.53, 3.75, -0.09, -0.25, 3.86, 3.86, -0.16, -0.19, 3.67, 3.67, -0.17, -0.17, 3.62, 3.69, -0.18, -0.16, 3.66, 3.68, -0.1, 0.0, -0.0, 0.0, 0.0, 0.0, 0.0, 0.0, -0.0, 0.0, 0.0, 0.0, 0.0, -0.0, 0.0, 0.0, 0.0, 0.0, 0.0, 0.01, 0.0, 0.01, 0.01, 0.0, -0.0, -0.0, 0.01, 0.01, 0.01, -0.0, 0.02, 0.02, 0.0, 0.0, 0.02, 0.02, -0.01, 0.01, 0.01, 0.11, -0.04], "structure": {"cell_A": [[0.0, 5.686, 0.0], [-7.472, 0.0, 0.0], [0.0, 0.0, 40.32]], "symbols": "As Mn Mn As As Mn Mn As As Mn Mn As As Mn Mn As As Mn Mn As As Mn Mn As As Mn Mn As As Mn Mn As Ge Pt Pt Pt Pt Pt Pt Ge Ge Pt Pt Pt Pt Pt Pt Ge Ge Pt Pt Pt Pt Pt Pt Ge Ge Pt Pt Pt Pt Pt Pt Ge Ge Pt Pt Pt Pt Pt Pt Ge", "substrate_atoms": 32, "positions_from_the_learned_potential_A": [[-3.74, 1.42, 6.93], [-1.87, 0.0, 8.0], [-1.87, 2.84, 8.0], [-0.0, 4.26, 9.08], [-1.87, 1.42, 10.16], [-3.74, 0.0, 11.24], [-3.74, 2.84, 11.24], [-1.87, 4.26, 12.32], [-3.74, 1.42, 13.4], [-1.87, 0.0, 14.47], [-1.87, 2.84, 14.47], [-0.0, 4.26, 15.55], [-1.87, 1.42, 16.63], [-3.74, 0.0, 17.71], [-3.74, 2.84, 17.71], [-1.87, 4.26, 18.79], [-7.47, 1.42, 6.93], [-5.6, 0.0, 8.0], [-5.6, 2.84, 8.0], [-3.74, 4.26, 9.08], [-5.6, 1.42, 10.16], [-7.47, 0.0, 11.24], [-7.47, 2.84, 11.24], [-5.6, 4.26, 12.32], [-7.47, 1.42, 13.4], [-5.6, 0.0, 14.47], [-5.6, 2.84, 14.47], [-3.74, 4.26, 15.55], [-5.6, 1.42, 16.63], [0.0, 0.0, 17.71], [0.0, 2.84, 17.71], [-5.6, 4.26, 18.79], [-4.63, 4.43, 33.39], [-0.89, 1.57, 32.81], [-2.9, 5.66, 32.14], [-6.35, 5.66, 32.18], [-3.19, 2.83, 32.19], [-6.06, 2.82, 32.13], [-0.9, 3.98, 31.19], [-0.95, 1.57, 30.49], [-4.61, 1.27, 30.83], [-4.63, 4.43, 30.38], [-6.55, 2.79, 29.23], [-2.79, 2.7, 29.34], [-6.98, 5.6, 29.4], [-2.3, 5.48, 29.24], [-4.65, 0.96, 28.29], [-4.78, 4.16, 27.94], [-0.84, 4.1, 27.83], [-0.95, 1.62, 27.59], [-2.79, 5.61, 26.37], [-6.57, 5.42, 26.55], [-3.28, 2.8, 26.57], [-6.08, 2.55, 26.34], [-0.94, 3.73, 25.33], [-1.05, 1.25, 25.08], [-4.61, 1.17, 24.99], [-4.7, 4.4, 24.7], [-6.49, 2.64, 23.56], [-2.87, 2.49, 23.8], [-7.04, 5.54, 23.68], [-2.37, 5.32, 23.56], [-4.67, 0.79, 22.4], [-5.12, 4.09, 22.14], [-0.86, 4.05, 22.07], [-0.98, 1.64, 21.96], [-2.56, 5.38, 20.77], [-6.77, 5.46, 20.67], [-3.38, 2.83, 21.11], [-6.53, 2.51, 20.25], [-1.69, 1.73, 19.19], [-4.55, 1.11, 19.8]], "relaxed_positions_A": [[-3.74, 1.42, 6.93], [-1.87, 0.0, 8.0], [-1.87, 2.84, 8.0], [0.0, 4.26, 9.08], [-1.87, 1.42, 10.16], [-3.74, 0.0, 11.24], [-3.74, 2.84, 11.24], [-1.87, 4.26, 12.32], [-3.74, 1.42, 13.4], [-1.89, -0.01, 14.45], [-1.86, 2.85, 14.48], [0.0, 4.33, 15.49], [-1.92, 1.44, 16.63], [-3.69, -0.02, 17.71], [-3.86, 2.79, 17.86], [-1.9, 4.23, 18.77], [-7.47, 1.42, 6.93], [-5.6, 0.0, 8.0], [-5.6, 2.84, 8.0], [-3.74, 4.26, 9.08], [-5.6, 1.42, 10.16], [-7.47, 0.0, 11.24], [-7.47, 2.84, 11.24], [-5.6, 4.26, 12.32], [-7.47, 1.42, 13.4], [-5.57, -0.0, 14.45], [-5.6, 2.84, 14.47], [-3.74, 4.24, 15.56], [-5.59, 1.35, 16.61], [-0.1, 0.05, 17.71], [0.14, 2.92, 17.55], [-5.69, 4.44, 18.66], [-4.31, 4.47, 33.44], [-0.57, 1.62, 32.85], [-2.58, 5.7, 32.19], [-6.03, 5.7, 32.22], [-2.87, 2.87, 32.23], [-5.74, 2.86, 32.17], [-0.58, 4.02, 31.23], [-0.63, 1.61, 30.53], [-4.29, 1.31, 30.87], [-4.31, 4.47, 30.42], [-6.22, 2.83, 29.27], [-2.47, 2.75, 29.38], [-6.66, 5.65, 29.45], [-1.98, 5.53, 29.29], [-4.33, 1.0, 28.33], [-4.46, 4.2, 27.99], [-0.52, 4.14, 27.87], [-0.63, 1.66, 27.63], [-2.47, 5.65, 26.41], [-6.25, 5.47, 26.59], [-2.96, 2.84, 26.61], [-5.76, 2.59, 26.39], [-0.62, 3.78, 25.37], [-0.7, 1.29, 25.1], [-4.28, 1.2, 25.06], [-4.39, 4.43, 24.74], [-6.21, 2.65, 23.64], [-2.56, 2.56, 23.84], [-6.72, 5.53, 23.69], [-2.06, 5.39, 23.59], [-4.37, 0.82, 22.5], [-4.93, 4.13, 22.13], [-0.63, 4.09, 22.03], [-0.69, 1.7, 21.98], [-2.33, 5.48, 20.77], [-6.58, 5.59, 20.68], [-3.11, 2.89, 21.2], [-6.29, 2.68, 20.24], [-1.52, 1.84, 19.19], [-4.39, 1.14, 19.97]], "largest_force_eV_per_A": 0.052}, "notes_on_the_results": {"warnings": ["The joined cell has rearranged, moving an atom of Pt in Pt₃Ge by 2.1 Å, and another search could end elsewhere."]}, "run_times": ["structure search with the learned potential PET-MAD and D3 (72 atoms): 272 s on 16 vCPUs (AMD EPYC).", "r²SCAN+rVV10 relaxation of a slab in our DFT code, 7 runs (32 to 72 atoms): 59 to 997 s each on 16 vCPUs (AMD EPYC, Intel Xeon).", "r²SCAN+rVV10 single point of a slab in our DFT code, 7 runs (32 to 72 atoms): 44 to 431 s each on 16 vCPUs (AMD EPYC, Intel Xeon)."]}